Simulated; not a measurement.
{"formula": "Sc4Mg3Co", "space_group": "P4/mmm", "property": "magnetocrystalline anisotropy and orbital moments", "method": {"name": "r²SCAN with spin–orbit coupling, in the projected form, by second variation, summed by tetrahedra", "program": "dft", "known_error": "On 20 ferromagnetic metals in our tests, given their measured structures and orders, it had the measured easy direction for 16 and the anisotropy constant within a factor of two for 10, but another order can reverse its sign. r²SCAN has no unique form for spins that can tilt. On 60 random magnets with small cells, in the DFT code but with smearing, older PAW data and coarser k-meshes, the spin–orbit part in its multicollinear form, which we trust less, differed from the projected form's by a median of 21%, and had the other sign for 6. In the projected form, second variation came within 10% of self-consistent runs for 56 of the 58 of those that had both."}, "notes": ["The anisotropy is for 0 K, and includes the dipolar energy. We haven't tested the orbital moments against measurements.", "An element's sites are numbered as they come in the structure.", "The remaining notes are on the crystal's structure and ground state.", "r²SCAN puts the magnetic metals Cr, Fe and Co too low in energy beside many of their compounds, so one that has been made can seem unstable, most of all where that element is among its competing phases.", "r²SCAN can give a metal moments that are too large, or that the real one lacks, and can choose the wrong order."], "caution": "The crystal's structure or ground state is in some doubt; see the notes after the results.", "values": {"anisotropy_constant_MJ_per_m3": -0.027, "anisotropy_energy_meV_per_magnetic_atom": -0.029, "easy_plane_at_right_angles_to": "c", "direction_is_clear_of_the_k_point_error": true, "spin_magnetisation_T": 0.06, "orbital_moments_μB": {"spins along c": {"Sc2": -0.006, "Co": 0.047}, "spins along a": {"Sc2": -0.004, "Co": 0.049}}}, "structure": {"cell": {"a": 3.215, "c": 16.656}, "sites": [["Sc", "2g", 0, 0, 0.1361], ["Sc", "2g", 0, 0, 0.4098], ["Mg", "1c", 0.5, 0.5, 0], ["Mg", "2h", 0.5, 0.5, 0.2699], ["Co", "1d", 0.5, 0.5, 0.5]], "relaxed_in": "r²SCAN", "starting_structure": "a calculated one from the Alexandria database"}, "ground_state": {"method": "r²SCAN", "program": "dft", "energy_above_hull_meV_per_atom": 13, "magnetic_order": "ferromagnetic", "kind_of_order_is_decided_in_this_method": false}, "notes_on_the_results": {"notes": ["Spin–orbit coupling is added to the collinear state by second variation. In r²SCAN the spin moments within atomic spheres are Sc2 −0.14, Co 1.45 μB.", "The spins lie in the plane at right angles to c. Along c they cost 0.0286 meV per magnetic atom more, so K = −0.0266 MJ/m³, to within about 0.0004 from the k-points and how they are summed.", "In meV per magnetic atom, the energy along a less that along c is made of −0.0195 from spin–orbit coupling in second variation with smearing, +0.0002 from removing the smearing and −0.0094 from the dipolar fields between the atoms (without a sample's shape). Half the change in each element's spin–orbit energy is Sc +0.0007, Mg −0.0002, Co −0.0200. That splits what two elements cause together equally between them, and would add up to the first part if second order were exact.", "Orbital moments are means over a site's atoms, projected on orthogonalised (Löwdin) atomic orbitals, in second variation, and positive where parallel to the atom's spin.", "The anisotropy field 2|K|/M would be 1.11 T, but no field, magnetic hardness or energy product is given as a value where μ₀M is under 0.2 T.", "The dipolar part is summed over the spin density of the run without spin–orbit coupling. It leaves out each atom's field on itself, taking an atom to be all the points that lie nearest to it. With touching spheres as the atoms, it would be −0.0093 meV per magnetic atom, in place of −0.0094.", "In its projected form, r²SCAN sees the spin density only along the direction that is being tested, so a tilt of the spins away from that direction has no exchange field.", "The finest k-mesh has 2,304 points. The directions' energies are summed on it by tetrahedra, which have no smearing but converge more slowly with the k-mesh. The density, the spin and orbital moments and the elements' shares have a Gaussian smearing of 0.1 eV. The PAW data and the cutoff, of 561 eV, are the defaults of the DFT code.", "The remaining notes are on the crystal's structure and ground state.", "The magnetic order is undecided, since the lowest states are too close to rank with confidence."]}, "run_times": {"this_property": ["r²SCAN single point (8 atoms, 288 k-points, spin-polarised): 29 s on 4 vCPUs (Intel Xeon).", "NumPy and SciPy, dipolar sum over the spin density: 6 s on 4 vCPUs (Intel Xeon).", "r²SCAN single point with force-theorem magnetic anisotropy, continued from the converged state (8 atoms, 288 k-points, 2,304-point k-mesh for the non-self-consistent bands, spin-polarised): 2.9 min on 4 vCPUs (Intel Xeon).", "Together these used 14 vCPU-minutes."]}}